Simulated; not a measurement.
{"formula": "EuPd2Sb2", "space_group": "P4/nmm", "property": "band gap", "method": {"name": "HSE06, without phonons or spin–orbit coupling", "program": "dft", "known_error": "In our tests HSE06 closed several narrow gaps, of up to 0.3 eV, and an optical one of 0.75 eV. A zero can also be false where the real crystal has a lower symmetry."}, "notes": ["The run keeps the crystal's symmetry, so it could miss a gap that needs orbitals or charges to order.", "The remaining notes are on the crystal's structure and ground state.", "r²SCAN can make the volume of a compound of divalent Eu 5% too small.", "r²SCAN puts europium's filled 4f states too high, which often closes a gap.", "r²SCAN can choose the wrong magnetic order in a metal."], "caution": "The crystal's structure or ground state is in some doubt; see the notes after the results.", "structure": {"origin_choice": 2, "cell": {"a": 4.627, "c": 10.717}, "sites": [["Eu", "2c", 0.25, 0.25, 0.2408], ["Pd", "2a", 0.75, 0.25, 0], ["Pd", "2c", 0.25, 0.25, 0.6288], ["Sb", "2b", 0.75, 0.25, 0.5], ["Sb", "2c", 0.25, 0.25, 0.872]], "relaxed_in": "r²SCAN", "starting_structure": "a calculated one from the Materials Project"}, "values": {"band_gap_eV": 0.0}, "measured": ["Measured: band gap 0 eV (metallic, no gap)."], "ground_state": {"method": "r²SCAN", "program": "dft", "energy_above_hull_meV_per_atom": 0, "band_gap_eV": 0.0, "band_gap_with_spin_orbit_eV": 0.0, "magnetic_order": "antiferromagnetic"}, "notes_on_the_results": {"notes": ["The remaining notes are on the crystal's structure and ground state.", "Learned potentials relaxed some other structures of this formula and put them higher, and DFT didn't calculate them, so one may still be lower.", "Spin–orbit coupling takes the ground state's density of states at the Fermi level from 0.54 to 0.77 per eV per atom. So large a change may come from a sharp peak, and is then unreliable."]}, "run_times": {"this_property": ["HSE06 single point with band energies, 2 runs (20 atoms, 32 k-points, bands at 8 k-points, spin-polarised): 11 to 15 min each on 32 vCPUs (AMD EPYC).", "PBEsol+U single point, 2 runs (20 atoms, 8 k-points, spin-polarised): 21 to 24 s each on 4 vCPUs (AMD EPYC).", "PBEsol+U search for the lowest filling of the orbitals (20 atoms, 8 k-points, spin-polarised, light settings): 75 s on 4 vCPUs (AMD EPYC).", "Together these used 14 vCPU-hours."]}}